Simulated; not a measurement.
{"formula": "Mn3Fe2Si3", "space_group": "P6_3/mcm", "property": "magnetic ground state among collinear orders", "method": {"name": "r²SCAN", "program": "dft", "known_error": "On metals of V to Ni other than oxides and halides in our tests, it told rightly whether a magnet has a net moment or is an antiferromagnet in 82 of 96, made strong magnets' net moments 14% too large on average, and gave moments to 13 of 22 that have no magnetic order. Its competing phases and elements may have used one too. Put on one zero, their energies agreed within 0.13 meV per atom in nine of ten, but about one magnetic run in fifty ended in another state."}, "notes": ["The moments are spins alone, and a site's is that within a sphere whose radius is about 0.4 of its atom's shortest bond.", "Moments that are too large can reverse the polarisation's sign, as they do in iron.", "In our tests r²SCAN made most magnetic metals' net moments too large, a few by over half. A weak moment can be several times too large, and even a large one may not be real.", "r²SCAN's large moments on Mn made several metals' volumes over 5% too large in our tests."], "caution": "Some of these results are doubtful; see the notes after them.", "values": {"magnetic_order": "ferromagnetic", "kind_of_order_is_decided_in_this_method": true, "net_moment_μB_per_formula_unit": 12.91, "magnetisation_T": 1.54, "site_moments_μB": {"Mn": 3.2, "Fe": 1.89, "Si": -0.15}, "spin_polarisation_at_fermi_level_percent": -21, "list_of_orders": [{"order": "parallel spins", "energy_meV_per_magnetic_atom": 0}, {"order": "spins opposed in none of the Fe–Fe pairs at 2.35 Å, none of the Mn–Mn pairs at 2.87 Å and 1/3 of the Fe–Mn pairs at 2.94 Å", "energy_meV_per_magnetic_atom": 19.6}, {"order": "spins opposed in none of the Fe–Fe pairs at 2.35 Å, 4/9 of the Mn–Mn pairs at 2.87 Å and half of the Fe–Mn pairs at 2.94 Å", "energy_meV_per_magnetic_atom": 104}, {"order": "Fe opposed to Mn (spins opposed in none of the Fe–Fe pairs at 2.35 Å, none of the Mn–Mn pairs at 2.87 Å and all of the Fe–Mn pairs at 2.94 Å) (1.3 μB on Fe)", "energy_meV_per_magnetic_atom": 105}, {"order": "spins opposed in all of the Fe–Fe pairs at 2.35 Å, 2/3 of the Mn–Mn pairs at 2.87 Å and half of the Fe–Mn pairs at 2.94 Å", "energy_meV_per_magnetic_atom": 233}]}, "measured": ["Measured: ordered moment 1 μB (for Mn, 20 K, neutron powder diffraction).", "Measured on Mn3Fe2Si3 (alloy, P63/mcm): ordered moment 0.89 μB (for Fe, 20 K, neutron powder diffraction).", "Measured on Mn3Fe2Si3 (alloy, P63/mcm): ordered moment 0.83 μB (for Fe, 20 K, neutron powder diffraction)."], "structure": {"cell": {"a": 6.919, "c": 4.702}, "sites": [["Mn", "6g", 0.2384, 0, 0.25], ["Fe", "4d", "1/3", "2/3", 0], ["Si", "6g", 0.5978, 0, 0.25]], "relaxed_in": "r²SCAN", "starting_structure": "a calculated one from the Open Quantum Materials Database"}, "ground_state": {"method": "r²SCAN", "program": "dft", "energy_above_hull_meV_per_atom": 0}, "notes_on_the_results": {"notes": ["By their coarse meshes of k-points, the list's energies can be several meV off.", "The polarisation is averaged over about 0.1 eV, and is negative since it favours the minority spin.", "This is the lowest state found from 15 collinear starts. The list's distances and energies, per Mn or Fe atom, are from rougher runs with fewer k-points, on the structure relaxed from parallel spins. With the two compared states relaxed and with the full k-points, the best other state lies 18.1 meV per Mn or Fe atom higher. The list leaves out further states, from +134 up."]}}